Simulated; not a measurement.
{"formula": "AlN", "space_group": "Fm-3m", "property": "point defect", "of": {"defect": "Be on Al's site"}, "method": {"name": "HSE06 supercell at one k-point, with the atoms held where r²SCAN left them after a search in PBEsol, and corrected for its size", "program": "VASP 6.6.1, with our DFT code for the band gap and the permittivities, and pydefect 0.10.1 for the correction", "known_error": "Only two deep acceptors' levels were checked, which were 0.06 and 0.13 eV deeper than measured; it binds localised holes less deeply than our study in r²SCAN, by up to 2 eV in the widest gaps."}, "notes": ["Charges from +1 to −1 were calculated, in a supercell of 78 atoms whose images lie 9.5 Å apart. There, at one mean-value k-point, away from Γ, VASP relaxed eight defect structures with PBEsol, and then, with r²SCAN, the best at each charge that the defect held. A relaxation stops, often at its first step in the second functional, once it is predicted to gain under 4 meV more in the first or 8 meV in the second, and that gain is counted. One that runs out of steps may have up to 50 meV left. The size correction (after Kumagai and Oba) uses a static permittivity of 17.9.", "Only the nearest neighbours are listed, so longer bonds may be left out.", "The remaining notes are on the crystal's structure and ground state.", "A real form can lie above another if it is made at high pressure or temperature. DFT can also misrank two forms, as r²SCAN puts rutile above anatase, and hcp Co above bcc.", "The gap in r²SCAN is typically 20 to 30% too narrow, by our tests."], "caution": "Some of these results are doubtful; see the notes after them.", "values": {"host_band_gap_eV": 6.06, "stable_charges": [0, -1], "further_charges_may_be_stable": true, "transition_levels": [{"charges": "0/-1", "above_valence_band_eV": null, "below_conduction_band_eV": null}]}, "structure": {"cell": {"a": 4.038}, "sites": [["Al", "4a", 0, 0, 0], ["N", "4b", 0.5, 0.5, 0.5]], "relaxed_in": "r²SCAN", "starting_structure": "a calculated one from the Materials Project"}, "ground_state": {"method": "r²SCAN", "program": "our DFT code", "energy_above_hull_meV_per_atom": 169, "magnetic_order": "none"}, "notes_on_the_results": {"notes": ["VASP then ran HSE06 on two of the defect's structures and on the perfect cell, with the atoms held. Those are the states that were stable in r²SCAN or might become so, and the hybrid hasn't tested any other charge. The valence-band top is the perfect cell's highest level, moved by r²SCAN's step from its k-point to the true top, and the gap of 6.1 eV is HSE06's by our DFT code.", "As the Fermi level rises through the gap, the defect's charge goes from 0 to −1. (0/−1) isn't settled: at a charge of 0, the study in r²SCAN, with self-interaction taken out, traps its hole, and the hybrid binds it less than that study does, and by under 0.6 eV if at all, on a structure from that study. It isn't known whether the defect can turn positive.", "Counting from the valence-band top, the study from r²SCAN's energies, in the same gap, has (0/−1) at 0.31 eV. That study's energy at a charge of 0 isn't plain r²SCAN's, whose self-interaction tends to spread a carrier. The trapped hole's energy is taken from its orbital, as calculated in the same structure without that carrier.", "At a charge of −1, it has 6 N at 1.99 to 2.07 Å, where Al had 6 N at 2.02 Å.", "With self-interaction taken out, the study in r²SCAN traps a hole 0.31 eV from the valence-band top, at a charge of 0. Methods can differ by half an eV or more on such a carrier, even on one structure.", "These further numbers aren't settled. A state at a charge of 0 isn't counted, since a carrier is bound less than in r²SCAN with its self-interaction taken out. If it is counted, then by HSE06's own states, at 0 and −1, (0/−1) lies 0.03 eV above the valence-band top.", "No starting structure put a second hole into the first one's distortion, so a state with two may lie lower than any here, which would deepen its level or add one.", "HSE06 often makes so wide a gap too narrow, by a few tenths of an eV or, in the widest, by over 2 eV, so levels may lie further from one edge or both than is given, and one just inside the true gap may be missed.", "The remaining notes are on the crystal's structure and ground state.", "The crystal lies 169 meV per atom above another structure of this formula, a measured one (COD 9008860) in space group P6_3mc."]}, "run_times": {"this_property": ["Our DFT code, r²SCAN single point (2 atoms, 8×8×8 k-mesh): 4 s on 4 vCPUs (Intel Xeon).", "Our DFT code, HSE06 single point with band energies (2 atoms, 7×7×7 k-mesh, bands at 1 k-point): 4 s on 16 vCPUs (AMD EPYC).", "Our DFT code, r²SCAN single point with band energies (2 atoms, 10×10×10 k-mesh, bands at 4 k-points): 2 s on 4 vCPUs (AMD EPYC).", "Our DFT code, r²SCAN DFPT Γ-point phonons, permittivity and Born charges with their ground state (2 atoms, 8×8×8 k-mesh, further k-points of its own for the field's response): 5 s on 4 vCPUs (AMD EPYC).", "pydefect, finite-size charge corrections, 11 runs: 2 to 3 s each on 4 vCPUs, summing to 25 s.", "Its runs, timed or not, include those on the perfect crystal, and the semilocal search for the defect's structures."]}}